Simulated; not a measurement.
{"formula": "Sn", "space_group": "Fm-3m", "property": "optical response and colour of a metal", "method": {"name": "r²SCAN", "program": "dft", "known_error": "In our tests on 21 metals, its reflectance near 633 nm missed the measured one by 4 percentage points in the median, but by 19 to 28 in copper, TiN and AuAl₂, and in an earlier test by 38 in VN."}, "notes": ["The spectrum is that of independent particles, without local fields or spin–orbit coupling. The free electrons' damping isn't calculated, but taken as 0.1 eV. The transitions between bands are smeared by 0.1 eV, and their lifetimes, which would smooth peaks and dips, are left out.", "A reflectance is a flat surface's at normal incidence, and the colour is that of its mirror reflection in daylight. They and ε are means over polarisations. The film is free-standing and has that mean ε, and the sunlight is AM1.5G. The sphere is far smaller than the wavelength, and a value for a range is a mean over photon energy. The dip is the lowest clear local minimum from 390 to 750 nm, and its place is only rough.", "The lowest plasmon is taken as the first energy at which ε₁ rises through zero with an ε₂ under 2, or under 5 if that zero is sharp. The strongest peak of energy loss can lie far higher. Over 8 eV ε₁ often grazes zero, so the plasmon can be many eV wide, and another zero could have counted. Its energy hasn't been tested against measurement.", "The remaining notes are on the crystal's structure and ground state.", "r²SCAN puts grey tin, the reference for Sn, about 0.1 eV per atom too far below white tin, the metal (against the real difference in Mehl et al., arXiv:2010.07168). So a metal's formation energy can be about 0.1 eV too high for each Sn atom, as our fit to measured intermetallics also finds, with a wide scatter. That changes its energy above the hull only where elemental Sn is a competing phase."], "caution": "The crystal's structure or ground state is in some doubt; see the notes after the results.", "values": {"unscreened_plasma_energy_of_free_electrons_eV": 11.29, "lowest_plasmon_eV": 13.43, "interband_onset_eV": 0.47, "reflectance_percent": {"450 nm": 83, "550 nm": 87, "633 nm": 79, "650 nm": 77}, "permittivity_at_633_nm": {"ε1": -35, "ε2": 46}, "dip_in_reflectance": {"wavelength_nm": 690, "reflectance_percent": 74}, "interband_ε2": {"0.5 eV": 2.4, "0.75 eV": 41, "1 eV": 31, "1.25 eV": 24, "1.5 eV": 21, "2 eV": 42, "3 eV": 9.9, "5 eV": 1.3}, "plasmonic_quality_−ε1/ε2_at_633_nm": 0.77, "colour_CIELAB": {"L*": 94, "a*": -4, "b*": 1, "C*": 4}, "sunlight_absorbed_by_an_opaque_piece_percent": 13, "daylight_through_a_10_nm_film_percent": 9, "absorption_of_a_small_sphere_in_water_um2_per_um3": {"400 to 700 nm": 4.6, "700 to 1350 nm": 1.5}, "mean_interband_ε2_from_800_to_2500_nm": 26}, "structure": {"cell": {"a": 4.781}, "sites": [["Sn", "4a", 0, 0, 0]], "relaxed_in": "r²SCAN", "starting_structure": "a calculated one from the Materials Project"}, "ground_state": {"method": "r²SCAN", "program": "dft", "energy_above_hull_meV_per_atom": 246, "magnetic_order": "none"}, "notes_on_the_results": {"notes": ["With the transitions between bands, the lowest plasmon lies at 13.43 eV, where the mean ε₁ rises through zero and ε₂, with the free electrons' part, is 0.15.", "Up to 8 eV, the mean ε₂ of the transitions between bands has local peaks of 40 at 0.8 eV and 45 at 1.9 eV. It first reaches 1 at 0.47 eV. A clear window, in which it stays under 1 just above the plasmon, is looked for only where the plasmon lies under 5 eV.", "Between 0.5 and 5 eV, a small sphere of it in water absorbs with its most prominent peak at 1.76 eV, where its cross-section for each volume is 4.4 μm² per μm³ and ε is −22 + 32i. By 5 eV that cross-section has risen further, to 39. The sphere's plasmon needs ε₁ near −3.5 and a small ε₂.", "The remaining notes are on the crystal's structure and ground state.", "The crystal's relaxation began in space group Immm with 1 atom in the primitive cell, and ended within 0.03 Å of the higher symmetry of space group Fm-3m.", "Started from a learned potential's guess instead, DFT relaxes the crystal into another form, with space group I4/mmm and 27.22 Å³ per atom, which is 16 meV per atom lower.", "Another structure of this formula, a measured one (COD 9008568) in space group Fd-3m, lies 246 meV per atom below the crystal."]}, "run_times": {"this_property": ["r²SCAN single point with independent-particle optics (1 atom, 13×13×13 k-mesh, 9 empty bands): 47 s on 4 vCPUs (AMD EPYC)."]}}